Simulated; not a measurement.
{"formula": "Sr5Rh2Ag2", "space_group": "Cmce", "property": "electric field gradients and quadrupole couplings", "method": {"name": "r²SCAN", "program": "dft", "known_error": "In our tests on 74 crystals, 83 quadrupole couplings of various elements lay typically 10% from the measured ones, and within 25% four times in five, though small ones can be far off."}, "notes": ["The gradients are for atoms at rest. Vzz is the tensor's principal value of largest size. A coupling is the size of eQVzz/h, for the isotope's tabulated quadrupole moment Q (Stone, IAEA, INDC(NDS)-0833, 2021). A site's number counts its element's sites in the structure's order."], "caution": "Some of these results are doubtful; see the notes after them.", "structure": {"cell": {"a": 16.379, "b": 8.175, "c": 8.121}, "sites": [["Sr", "4a", 0, 0, 0], ["Sr", "16g", 0.1268, 0.1736, 0.3291], ["Rh", "8f", 0, 0.1144, 0.6122], ["Ag", "8d", 0.2109, 0, 0]], "relaxed_in": "r²SCAN", "starting_structure": "a calculated one from the Alexandria database"}, "values": {"sites": {"Sr1": {"Vzz_1e21_V_per_m2": 5.47, "asymmetry": 0.12, "Vzz_axis": "along a (towards a neighbouring Ag)", "isotope": "87Sr", "quadrupole_coupling_size_MHz": 40.4, "highest_NQR_line_MHz": 6.72}, "Sr2": {"Vzz_1e21_V_per_m2": -1.61, "asymmetry": 0.76, "Vzz_axis": "at 35° to its shortest bond (to Rh)", "isotope": "87Sr", "quadrupole_coupling_size_MHz": 11.9, "highest_NQR_line_MHz": 1.88}, "Rh": {"Vzz_1e21_V_per_m2": 0.91, "asymmetry": 0.25}, "Ag": {"Vzz_1e21_V_per_m2": -2.55, "asymmetry": 0.06}}}, "ground_state": {"method": "r²SCAN", "program": "dft", "energy_above_hull_meV_per_atom": 59, "magnetic_order": "none"}, "notes_on_the_results": {"notes": ["At Rh and Ag, a coarser mesh of k-points may change the gradient by up to a quarter, or by 0.04 × 10²¹ V/m² where it is small."]}, "run_times": {"this_property": ["r²SCAN single point with electric field gradients, 2 runs (18 atoms): 10 s (162 k-points) and 23 s (360 k-points) on 16 vCPUs (AMD EPYC)."]}}